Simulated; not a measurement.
{"formula": "GeTe", "space_group": "R-3m", "property": "optical response and colour of a metal", "method": {"name": "r²SCAN+rVV10", "program": "dft", "known_error": "In our tests on 21 metals, its reflectance near 633 nm missed the measured one by 4 percentage points in the median, but by 19 to 28 in copper, TiN and AuAl₂, and in an earlier test by 38 in VN."}, "notes": ["The spectrum is that of independent particles, without local fields or spin–orbit coupling. The free electrons' damping isn't calculated, but taken as 0.1 eV. The transitions between bands are smeared by 0.1 eV, and their lifetimes, which would smooth peaks and dips, are left out.", "A reflectance is a flat surface's at normal incidence, and the colour is that of its mirror reflection in daylight. They and ε are means over polarisations. The film is free-standing and has that mean ε, and the sunlight is AM1.5G. The sphere is far smaller than the wavelength, and a value for a range is a mean over photon energy.", "Local fields would change ε most for light polarised perpendicular to its layers."], "caution": "Some of these results are doubtful; see the notes after them.", "structure": {"cell": {"a": 4.016, "c": 24.468}, "sites": [["Ge", "6c", 0, 0, 0.1293], ["Te", "6c", 0, 0, 0.4023]], "relaxed_in": "r²SCAN+rVV10", "starting_structure": "a calculated one from the Alexandria database"}, "values": {"unscreened_plasma_energy_of_free_electrons_eV": null, "polarisation_of_plasmon_and_onset": "none, as they are those of the mean ε", "lowest_plasmon_eV": null, "interband_onset_eV": 0.4, "reflectance_percent": {"450 nm": 54, "550 nm": 51, "633 nm": 47, "650 nm": 46}, "permittivity_at_633_nm": {"ε1": 21, "ε2": 15}, "interband_ε2": {"0.5 eV": 2.6, "0.75 eV": 8.9, "1 eV": 12, "1.25 eV": 13, "1.5 eV": 16, "2 eV": 15, "3 eV": 24, "5 eV": 5.5}, "colour_CIELAB": {"L*": 77, "a*": -3, "b*": -3, "C*": 5}, "sunlight_absorbed_by_an_opaque_piece_percent": 50, "daylight_through_a_10_nm_film_percent": 17, "width_of_hyperbolic_range_eV": 0.0, "absorption_of_a_small_sphere_in_water_um2_per_um3": {"400 to 700 nm": 6.2, "700 to 1350 nm": 2.1}, "mean_interband_ε2_from_800_to_2500_nm": 11}, "ground_state": {"method": "r²SCAN+rVV10", "program": "dft", "energy_above_hull_meV_per_atom": 0, "magnetic_order": "none"}, "notes_on_the_results": {"notes": ["In this method it is a semimetal, whose few free carriers depend on how the Fermi level is smeared. Their plasma energy comes out about 0.5 eV (0.6 across c and 0.4 along c), which is too rough to count as a value, and the plasmon gets none either.", "Up to 8 eV, the mean ε₂ of the transitions between bands has local peaks of 32 at 2.5 eV and 4.8 at 6.8 eV. It first reaches 1 at 0.40 eV.", "At 633 nm, depending on the polarisation, it reflects 48% across c and 44% along c, a contrast of 4 points.", "The absorption of a small sphere of it in water has no strong, clear peak between 0.5 and 5 eV, but rises to 73 μm² per μm³ by 5 eV. The sphere's plasmon needs ε₁ near −3.5 and a small ε₂.", "From 2.89 eV to 3.58 eV, ε₁ is negative for one polarisation and positive for another. But to count as hyperbolic it has to be larger in size than ε₂ in both, and no such range is 0.05 eV wide. Within that stretch it comes nearest at 3.48 eV, where ε is −7.3 + 23i across c and 11 + 35i along c.", "The remaining notes are on the crystal's structure and ground state.", "The ground state's bands, in r²SCAN+rVV10, touch or overlap only slightly, and that functional can close a real gap."]}, "run_times": {"this_property": ["r²SCAN+rVV10 single point with independent-particle optics (4 atoms, 578 k-points, 32 empty bands): 27 min on 4 vCPUs (AMD EPYC)."]}}